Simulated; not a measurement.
{"formula": "ScTiSnC", "space_group": "P6_3mc", "property": "Mössbauer parameters", "of": {"nucleus": "119Sn"}, "method": {"name": "r²SCAN", "program": "dft", "known_error": "In our tests its isomer shifts missed 27 measured ones by 0.12 mm/s on average, and its splittings were typically a quarter off, and too large for tin(II)."}, "notes": ["The parameters are for atoms at rest. Velocities are for the γ ray of 23.87 keV. The splitting has the sign of eQVzz, for the excited level's tabulated quadrupole moment Q of −132 mb (Stone, IAEA, INDC(NDS)-0833, 2021).", "The isomer shift is against CaSnO₃ or SnO₂, from the density at the nucleus by a straight line that is fitted to the measured shifts of 27 sites. How well it ranks similar crystals hasn't been tested.", "Spin–orbit coupling is left out, which can move the gradients at and beside Sn. In our tests it moved some heavy elements' by next to nothing, and Bi's in Bi₂Se₃ by over half."], "values": {"sites": {"Sn": {"isomer_shift_mm_per_s": 2.14, "quadrupole_splitting_mm_per_s": 2.75, "Vzz_1e21_V_per_m2": -33.1, "asymmetry": 0, "Vzz_axis": "along c"}}}, "structure": {"cell": {"a": 3.25, "c": 14.305}, "sites": [["Sc", "2b", "1/3", "2/3", 0], ["Ti", "2b", "1/3", "2/3", 0.337], ["Sn", "2b", "1/3", "2/3", 0.6752], ["C", "2a", 0, 0, 0.4104]], "relaxed_in": "r²SCAN", "starting_structure": "a calculated one from the Open Quantum Materials Database"}, "ground_state": {"method": "r²SCAN", "program": "dft", "energy_above_hull_meV_per_atom": 44, "magnetic_order": "none"}, "notes_on_the_results": {"notes": ["By Löwdin's projections, Sn's valence shell holds 1.50 s and 2.94 p electrons, of which the p orbital along the axis of Vzz holds 1.29 electrons, and the two across it 0.82 each on average. These counts move charge from anions to cations, so they compare only between sites with like neighbours, and to about 0.03 electron. In our tests such counts followed large changes of a gradient, but not always those of about 10%. In a few test crystals an s electron was worth about +3.6 mm/s of shift, and a p electron −0.4."]}, "run_times": {"this_property": ["r²SCAN single point with electric field gradients (8 atoms, 3,750 k-points): 19 s on 16 vCPUs (AMD EPYC).", "r²SCAN single point with electric field gradients (8 atoms, 2,000 k-points): 33 s on 4 vCPUs (AMD EPYC).", "r²SCAN single point (8 atoms, 900 k-points): 27 s on 4 vCPUs (AMD EPYC).", "Together these used 9.1 vCPU-minutes."]}}